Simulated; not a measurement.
{"formula": "Rh2TeSeBr2", "space_group": "Cm", "property": "spin–orbit splittings at the band edges", "method": {"name": "r²SCAN with spin–orbit coupling", "program": "dft", "known_error": "In our tests on 11 semiconductors with no atom heavier than tellurium, r²SCAN's split-off energies were typically 5% under the measured ones (in Carrier and Wei, arXiv:cond-mat/0403409), while its gaps are usually too narrow, and its spin splittings have had only one test against measurement (Sakano et al., arXiv:1205.3005)."}, "notes": ["The bands, and so the gap, were made self-consistent with spin–orbit coupling, with no atom moved.", "Coordinates of k are in the reciprocal axes of the conventional cell."], "caution": "Some of these results are doubtful; see the notes after them.", "values": {"r²SCAN_gap_without_the_coupling_eV": 0.83, "r²SCAN_gap_with_the_coupling_eV": 0.8, "valence_top_at": "near k = (1, 0.03, −0.42)", "conduction_bottom_at": "near k = (0.98, 0, −0.49)", "valence_spin_splitting_meV": 32, "conduction_spin_splitting_meV": 4, "conduction_spin_splitting_coefficient_α_eV_Å": 0.27}, "structure": {"cell": {"a": 13.274, "b": 3.641, "c": 6.663, "beta": 117.08}, "sites": [["Rh", "2a", 0, 0, 0], ["Rh", "2a", 0.4974, 0, 0.4854], ["Te", "2a", 0.6173, 0, 0.2741], ["Se", "2a", 0.8984, 0, 0.2261], ["Br", "2a", 0.1178, 0, 0.7797], ["Br", "2a", 0.3704, 0, 0.7013]], "relaxed_in": "r²SCAN+rVV10", "starting_structure": "a calculated one from the Open Quantum Materials Database"}, "ground_state": {"method": "r²SCAN+rVV10", "program": "dft", "energy_above_hull_meV_per_atom": 11, "magnetic_order": "none"}, "notes_on_the_results": {"notes": ["r²SCAN's gap with the coupling, 0.80 eV, is well under HSE06's with spin–orbit coupling, 1.51, which can make the spin splittings many times too large.", "Without the coupling, neither edge is a threefold level that lies clear of the other bands, so no split-off energy is given.", "Spins at the valence edge: the band's two branches lie 32 meV apart. The edge lies 0.100 Å⁻¹ from the zone-boundary point k = (1, 0, −0.5), where time reversal makes them meet, and 18 meV higher than the band there. The mean of the two branches is higher at the edge too, and without the coupling the edge already lies 0.11 Å⁻¹ from that point. So it has been moved by something besides the splitting, and no linear coefficient describes it. Close to that point the band's branches part by 2αk, with α of 0.35 eV Å along [0 1 0], 0.13 roughly along [1 0 3], and next to nothing at right angles to both, which doesn't count as the edge's.", "Spins at the conduction edge: the band's two branches lie 4.3 meV apart. The edge lies 0.012 Å⁻¹ from the zone-boundary point k = (1, 0, −0.5), where time reversal makes them meet, and 1.0 meV lower than the band there. Near that point they part by 2αk, with a linear coefficient α of 0.27 eV Å roughly along [0 0 1], 0.05 along [0 1 0], and next to nothing at right angles to both. The edge's offset is partly in a direction with less splitting, and parts the levels only as 0.008 Å⁻¹ would at the largest α. The spins keep mostly to one axis, along [0 1 0]. Their component along it makes up 97% of their squared length, with each direction of k weighted by its splitting squared. Rashba's pattern makes up 67% of the spins' squared length, with the same weights.", "The remaining notes are on the crystal's structure and ground state.", "In our tests on compounds of Rh, Ir, Pd, Pt or Au with oxygen or a halogen, so narrow a gap in r²SCAN+rVV10 was typically 45 to 65% narrower than HSE06's, which may itself be too wide."]}, "run_times": {"this_property": ["r²SCAN single point, 2 runs (6 atoms): 8 s (64 k-points) and 20 s (288 k-points) on 4 vCPUs (Intel Xeon).", "r²SCAN single point with band energies (6 atoms, 200 k-points, bands at 243 k-points): 9 s on 16 vCPUs (AMD EPYC).", "r²SCAN single point with band energies, 2 runs (6 atoms, 200 k-points): 13 s (bands at 35 k-points) and 17 s (bands at 10 k-points) on 4 vCPUs.", "r²SCAN+SOC single point with band energies (6 atoms, 108 k-points, with a search for the band edges over many further k-points): 16 s on 16 vCPUs (AMD EPYC).", "Together these used 11 vCPU-minutes."]}}